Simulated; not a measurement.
{"formula": "Cs3CrH6", "space_group": "Fm-3m", "property": "magnetocrystalline anisotropy and orbital moments", "method": {"name": "r²SCAN with spin–orbit coupling, in the projected form, by second variation", "program": "dft", "known_error": "On insulators with first-row d³ or high-spin d⁵ ions in our tests, it missed the measured anisotropy by up to 0.35 meV per magnetic atom. On eight of those in the DFT code, second variation missed by up to 0.13 meV, which was half of that crystal's measured value, and gave the wrong sign for one with a tiny anisotropy. r²SCAN has no unique form for spins that can tilt. On 60 random magnets with small cells, in the DFT code but with older PAW data and coarser k-meshes, the spin–orbit part in its multicollinear form, which we trust less, differed from the projected form's by a median of 21%, and had the other sign for 6. In the projected form, second variation came within 10% of self-consistent runs for 56 of the 58 of those that had both."}, "notes": ["In the calculated order, spins are opposed in half of the Cr–Cr pairs at 6.53 Å and in all at 9.24 Å. The real crystal's pattern can be another.", "The anisotropy is for 0 K, and includes the dipolar energy. We haven't tested the orbital moments against measurements.", "The remaining notes are on the crystal's structure and ground state.", "r²SCAN can choose the wrong magnetic order, or give one to a crystal that really has none."], "caution": "Some of these results are doubtful; see the notes after them.", "values": {"anisotropy_constant_MJ_per_m3": -0.013, "anisotropy_energy_meV_per_magnetic_atom": -0.016, "easy_plane_at_right_angles_to": "[1 1 −1]", "direction_is_clear_of_the_known_error": false, "orbital_moments_μB": {"spins along [1 1 −1]": {"Cr": -0.018}, "spins along [1 −1 0]": {"Cr": -0.018}}}, "structure": {"cell": {"a": 9.239}, "sites": [["Cs", "4a", 0, 0, 0], ["Cs", "8c", 0.25, 0.25, 0.25], ["Cr", "4b", 0.5, 0.5, 0.5], ["H", "24e", 0.3105, 0, 0]], "relaxed_in": "r²SCAN", "starting_structure": "a calculated one from the Alexandria database"}, "ground_state": {"method": "r²SCAN", "program": "dft", "energy_above_hull_meV_per_atom": 0, "magnetic_order": "antiferromagnetic"}, "notes_on_the_results": {"notes": ["Spin–orbit coupling is added to the collinear state by second variation. In r²SCAN the spin moments within atomic spheres are Cr ±2.15 μB. Without spin–orbit coupling, and on a rough k-mesh, the gap is about 3.0 eV.", "The spins come out lying in the plane at right angles to [1 1 −1]. Along [1 1 −1] they cost 0.0162 meV per magnetic atom more, so K = −0.0132 MJ/m³. K is less than semilocal functionals usually miss by in an insulator, so which direction is easier isn't settled. The order has less symmetry than the crystal, and this is for the domain whose spins are reversed by the shortest step along [110] and kept by that along [011].", "In meV per magnetic atom, the energy along [1 −1 0] less that along [1 1 −1] is made of −0.0026 from spin–orbit coupling in second variation and −0.0137 from the dipolar fields between the atoms (without a sample's shape). Half the change in each element's spin–orbit energy is Cs −0.0031, Cr +0.0005, H +0.0000. That splits what two elements cause together equally between them, and would add up to the first part if second order were exact.", "Orbital moments are means over a site's atoms, projected on orthogonalised (Löwdin) atomic orbitals, in second variation, and positive where parallel to the atom's spin.", "The dipolar part is summed over the spin density of the run without spin–orbit coupling. It leaves out each atom's field on itself, taking an atom to be all the points that lie nearest to it.", "In its projected form, r²SCAN sees the spin density only along the direction that is being tested, so a tilt of the spins away from that direction has no exchange field.", "The finest k-mesh has 288 points, with a smearing of 0.05 eV. The directions are compared by their free energies at that smearing. The PAW data and the cutoff, of 561 eV, are the defaults of the DFT code.", "The remaining notes are on the crystal's structure and ground state.", "Without a U, the gap in r²SCAN of a compound with moments on an open d shell can be several times too narrow."]}, "run_times": {"this_property": ["r²SCAN single point (20 atoms, 36 k-points, spin-polarised): 10 s on 4 vCPUs (Intel Xeon).", "NumPy and SciPy, dipolar sum over the spin density: 9 s on 4 vCPUs (Intel Xeon).", "r²SCAN single point with force-theorem magnetic anisotropy, continued from the converged state, 2 runs (20 atoms, 36 k-points, spin-polarised): 45 s and 92 s (288-point k-mesh for the non-self-consistent bands) on 4 vCPUs (Intel Xeon).", "Together these used 10 vCPU-minutes."]}}